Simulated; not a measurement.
{"formula": "TlAs2O6", "space_group": "P-31m", "property": "dielectric response", "method": {"name": "r²SCAN perturbation theory, at 0 K", "program": "dft", "known_error": "In our tests against measurements, in r²SCAN, electronic permittivities of main-group and closed-shell compounds were typically 4% too high (65 crystals), and static ones under 20 were 4% off (85, mostly measured at room temperature)."}, "notes": ["The indices and the reflectance, at normal incidence, hold well below the gap and above the vibrations, and the polarisability is by Clausius and Mossotti's relation. A single permittivity is a mean over directions, and the single index and the reflectance follow from the mean electronic permittivity. The principal indices are listed lowest first, and the birefringence is their spread.", "Tensors have x along a and y in the plane of a and b, and a Born tensor is that of the atom at its site's listed position, with a row for each direction of the field. An element's sites are numbered in the structure's order.", "The listed frequencies are harmonic, at Γ and transverse, with each degenerate set given once. Stability away from Γ wasn't calculated.", "The values leave out spin–orbit coupling.", "The remaining notes are on the crystal's structure and ground state.", "The gap in r²SCAN is typically 20 to 30% too narrow, by our tests."], "values": {"static_permittivity": 13.3, "electronic_permittivity": 4.21, "ionic_permittivity": 9.04, "refractive_index": 2.05, "principal_refractive_indices": [2.048, 2.055, 2.055], "birefringence": 0.007, "reflectance_below_the_gap": 0.119, "electronic_polarisability_Å3_per_formula_unit": 14.1, "static_permittivity_tensor": [[12.4, 0, 0], [0, 12.4, 0], [0, 0, 14.9]], "electronic_permittivity_tensor": [[4.22, 0, 0], [0, 4.22, 0], [0, 0, 4.19]], "born_charges_e": [{"site": "Tl1", "mean": 3.75, "tensor": [[3.84, 0, 0], [0, 3.84, 0], [0, 0, 3.56]]}, {"site": "Tl2", "mean": 2.01, "tensor": [[1.31, 0, 0], [0, 1.31, 0], [0, 0, 3.41]]}, {"site": "As", "mean": 4.36, "tensor": [[5.01, -0.57, 0], [0.57, 5.01, 0], [0, 0, 3.05]]}, {"site": "O1", "mean": -2.02, "tensor": [[-1.95, 0, -0.7], [0, -2.56, 0], [-0.59, 0, -1.56]]}, {"site": "O2", "mean": -1.84, "tensor": [[-1.55, 0, -0.46], [0, -2.33, 0], [-0.43, 0, -1.63]]}], "infrared_active_frequencies_cm-1": [40, 64, 116, 152, 255, 321, 343, 373, 395, 457, 569, 611, 645, 725, 742], "permittivity_that_each_adds": [0.74, 2.84, 0.96, 0.29, 0.13, 0.01, 1.65, 0.0, 0.41, 0.77, 0.63, 0.17, 0.42, 0.0, 0.01], "other_optical_frequencies_cm-1": [63, 122, 195, 198, 265, 323, 345, 387, 389, 472, 559, 597, 605, 607, 719, 736, 737, 738, 745], "highest_polar_longitudinal_frequency_cm-1": 747}, "structure": {"cell": {"a": 4.868, "c": 11.154}, "sites": [["Tl", "1a", 0, 0, 0], ["Tl", "1b", 0, 0, 0.5], ["As", "4h", "1/3", "2/3", 0.2201], ["O", "6k", 0.3749, 0, 0.1227], ["O", "6k", 0.3809, 0, 0.6935]], "relaxed_in": "r²SCAN", "starting_structure": "a calculated one from the Open Quantum Materials Database"}, "ground_state": {"method": "r²SCAN", "program": "dft", "energy_above_hull_meV_per_atom": 0, "magnetic_order": "none"}, "notes_on_the_results": {"notes": ["Of the 9.04 that the ions add to the mean permittivity, 2.84 comes from the vibration at 64 cm⁻¹ (kinetic energy 76% Tl, 13% O and 11% As), 1.65 from that at 343 cm⁻¹ (74% O and 26% As) and 0.96 from that at 116 cm⁻¹ (67% Tl, 21% As and 12% O). The lowest vibration that adds 0.1 or more is at 40 cm⁻¹ (86% Tl), and adds 0.74. The polar vibrations' mean frequency, weighted by what each adds and taken over inverse squares, is 85 cm⁻¹.", "The lowest optical vibration's kinetic energy is 86% Tl, and the highest one's 70% O and 30% As.", "The structure's symmetry forbids piezoelectricity."]}, "run_times": {"this_property": ["r²SCAN DFPT Γ-point phonons, permittivity and Born charges with their ground state (18 atoms, 75 k-points, further k-points of its own for the field's response): 63 s on 16 vCPUs (AMD EPYC)."]}}